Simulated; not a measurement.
{"formula": "YAu2Ga4", "space_group": "Pnma", "property": "relaxed structure and formation energy", "method": {"name": "r²SCAN", "program": "our DFT code", "known_error": "On alloys and other crystals with few anions or none in our tests, it missed measured formation enthalpies by 0.05 eV per atom and volumes by 1.5% on average. Its competing phases and elements may have used any of our builds. Put on one zero, their energies agreed within 0.13 meV per atom in nine of ten, but about one magnetic run in fifty ended in another state."}, "notes": ["A learned potential took the relaxation's first steps, and DFT finished it. No distortion of lower symmetry was looked for, except any that an order of spins or orbitals brings, so the crystal may be unstable against one.", "The values with spin–orbit coupling rest on a further run, with no atom moved. All the others leave it out. In our tests on six compounds, our DFT code and VASP differed by 0.01 eV per atom on average in the coupling's effect on the formation energy.", "The hull is built from a list of measured and predicted phases of these elements, in the same method. Most of those were relaxed by a learned potential and then loosely by DFT, which in a few left the potential's cell as it was.", "In our tests the cohesive energies of 22 transition metals missed by 0.4 eV per atom on average, and a compound carries its elements' errors in proportion.", "The states at the Fermi level are averaged over about 0.1 eV.", "A label such as Au1 counts that element's sites, in the structure's order.", "The formation energy is relative to hcp Y (ferromagnetic in r²SCAN, unlike the real metal; the moments lower that metal by about 40 meV per Y atom), fcc Au and α-Ga.", "Our list of phases has no other structure of this formula, so none was compared."], "structure": {"cell": {"a": 17.104, "b": 4.359, "c": 6.927}, "sites": [["Y", "4c", 0.1426, 0.25, 0.0222], ["Au", "4c", 0.2136, 0.25, 0.5378], ["Au", "4c", 0.4681, 0.25, 0.7444], ["Ga", "4c", 0.0623, 0.25, 0.4623], ["Ga", "4c", 0.3132, 0.25, 0.2383], ["Ga", "4c", 0.3171, 0.25, 0.8296], ["Ga", "4c", 0.4611, 0.25, 0.3627]], "relaxed_in": "r²SCAN", "before_relaxation": {"source": "a calculated one from the Alexandria database", "space_group": "Pnma", "cell": {"a": 17.322, "b": 4.416, "c": 6.991}, "sites": [["Y", "4c", 0.1424, 0.25, 0.0219], ["Au", "4c", 0.2152, 0.25, 0.5413], ["Au", "4c", 0.4682, 0.25, 0.7422], ["Ga", "4c", 0.0634, 0.25, 0.4646], ["Ga", "4c", 0.3134, 0.25, 0.2387], ["Ga", "4c", 0.3182, 0.25, 0.8319], ["Ga", "4c", 0.4608, 0.25, 0.3602]]}}, "values": {"formation_energy_eV_per_atom": -0.514, "energy_above_hull_meV_per_atom": 8, "cohesive_energy_eV_per_atom": 3.7, "band_gap_eV": 0.0, "states_at_fermi_level_per_eV_per_atom": 0.25, "unenhanced_sommerfeld_coefficient_mJ_per_K2_per_mol_of_atoms": 0.58, "density_g_per_cm3": 9.8, "volume_Å3_per_atom": 18.45, "magnetic_order": "none", "formation_energy_with_spin_orbit_eV_per_atom": -0.538, "band_gap_with_spin_orbit_eV": 0.0, "states_at_fermi_level_with_spin_orbit_per_eV_per_atom": 0.25, "dimensions_of_bonding": 3, "is_polar": false, "nearest_neighbours_Å": {"Au–Ga": 2.59, "Y–Ga": 3.02}, "neighbours": {"Y": "10 Ga at 3.02 to 3.34 Å and 6 Au at 3.27 to 3.57 Å", "Au1 and Au2": "7 Ga at 2.59 to 2.70 Å and 3 Y at 3.27 to 3.57 Å", "Ga1": "4 Au (1 at 2.59, 1 at 2.64 and 2 at 2.70 Å), 5 Ga (1 at 2.84, 2 at 3.09 and 2 at 3.14 Å) and 1 Y at 3.34 Å", "Ga2": "3 Au (2 at 2.62 and 1 at 2.68 Å), 4 Ga (1 at 2.67, 1 at 2.83 and 2 at 3.18 Å) and 3 Y (2 at 3.03 and 1 at 3.28 Å)", "Ga3": "4 Au (1 at 2.65, 2 at 2.67 and 1 at 2.69 Å), 5 Ga (1 at 2.83, 2 at 3.14 and 2 at 3.18 Å) and 3 Y (2 at 3.12 and 1 at 3.27 Å)", "Ga4": "3 Au (2 at 2.60 and 1 at 2.65 Å), 2 Ga at 2.67 and 2.84 Å and 3 Y (2 at 3.02 and 1 at 3.21 Å) [2 more Ga at 3.18 Å]"}, "lowest_mixture_of_other_formulas": [{"formula": "Y2Au3Ga5", "space_group": "P-4m2", "share_of_atoms": 0.476, "formation_energy_eV_per_atom": -0.655, "structure_is_by_analogy": true}, {"formula": "AuGa2", "space_group": "Fm-3m", "share_of_atoms": 0.286, "formation_energy_eV_per_atom": -0.225, "structure_is_from": "the Materials Project"}, {"formula": "YAuGa3", "space_group": "I4mm", "share_of_atoms": 0.238, "formation_energy_eV_per_atom": -0.614, "structure_is_by_analogy": true}], "energy_above_that_mixture_meV_per_atom": 8}, "notes_on_the_results": {"notes": ["The relaxed crystal is itself among the listed phases, one from Alexandria.", "No lower state came from starting with parallel or opposed spins."]}, "run_times": {"relaxation_and_ground_state": ["The learned potential PET-MAD, first guess at the structure, which DFT may not use (28 atoms): 19 s on 4 vCPUs (AMD EPYC).", "Our DFT code, r²SCAN single point, 2 runs (28 atoms): 57 s (60 k-points, light settings) and 79 s (24 k-points, spin-polarised) on 4 vCPUs (Intel Xeon).", "Our DFT code, r²SCAN single point, 10 runs: from 7 s (28 atoms, 80 k-points, light settings) to 3.2 min (56 atoms, 40 k-points, spin-polarised, light settings) on 16 vCPUs, summing to 8.9 min.", "Our DFT code, r²SCAN relaxation (28 atoms, 84 k-points, 6 steps): 38 s on 16 vCPUs (Intel Xeon).", "Our DFT code, r²SCAN single point with band energies (28 atoms, 100 k-points, bands at 118 k-points): 41 s on 16 vCPUs (AMD EPYC).", "Our DFT code, r²SCAN single point with density of states (28 atoms, 64 k-points, 512-point k-mesh for the density of states): 45 s on 16 vCPUs (Intel Xeon).", "Our DFT code, r²SCAN+SOC single point with density of states (28 atoms, 64 k-points, 512-point k-mesh for the density of states): 2.2 min on 16 vCPUs (Intel Xeon).", "Together these used 3.7 vCPU-hours."]}}